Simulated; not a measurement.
{"formula": "ZnB2O4", "space_group": "C2/c", "property": "elastic stiffness", "method": {"name": "r²SCAN, from the stresses under strains of about 1% with the atoms relaxed, at 0 K", "program": "dft", "known_error": "In our tests of r²SCAN on semiconductors and insulators without moments, the bulk modulus was typically 6% from the measured one (167 crystals), and the shear modulus 4%, mostly too high (57)."}, "notes": ["The constants are the independent ones, in Voigt's notation, with x along a and y in the plane of a and b.", "The first three moduli are a polycrystal's, as Hill's means of Reuss's and Voigt's bounds, and they give the sound speeds and the Debye temperature. The hydrostatic bulk modulus is a single crystal's, in the limit of zero pressure. The minimum conductivity is Cahill's estimate of what vibrations alone would carry in the same solid fully disordered, at high temperature, and isn't the crystal's.", "An elastically stable crystal can still have unstable vibrations.", "The remaining notes are on the crystal's structure and ground state.", "The gap in r²SCAN is typically 20 to 30% too narrow, by our tests."], "caution": "Some of these results are doubtful; see the notes after them.", "structure": {"cell": {"a": 9.25, "b": 5.736, "c": 4.398, "beta": 106.01}, "sites": [["Zn", "4e", 0, 0.1822, 0.25], ["B", "8f", 0.19, 0.3914, 0.8811], ["O", "8f", 0.1427, 0.4159, 0.5423], ["O", "8f", 0.1435, 0.1575, 0.9827]], "relaxed_in": "r²SCAN", "starting_structure": "a calculated one from the Open Quantum Materials Database"}, "values": {"bulk_modulus_GPa": 136, "shear_modulus_GPa": 68.7, "young_modulus_GPa": 176, "poisson_ratio": 0.28, "elastically_stable": true, "elastic_constants_GPa": {"C11": 328, "C12": 104, "C13": 98.6, "C22": 171, "C23": 110, "C33": 408, "C44": 137, "C55": 74.8, "C66": 39.7, "C15": -25.8, "C25": -64.5, "C35": -66.6, "C46": -47.2}, "density_g_per_cm3": 4.47, "hydrostatic_bulk_modulus_GPa": 102, "bulk_modulus_bounds_GPa": [102, 170], "shear_modulus_bounds_GPa": [47.4, 90.0], "universal_anisotropy_index": 5.2, "bulk_over_shear_modulus": 1.99, "young_moduli_along_x_y_z_GPa": [257, 91.3, 319], "linear_compressibilities_along_x_y_z_per_TPa": [0.89, 7.31, 1.57], "longitudinal_sound_speed_km_per_s": 7.14, "transverse_sound_speed_km_per_s": 3.92, "mean_sound_speed_km_per_s": 4.37, "debye_temperature_K": 650, "minimum_lattice_thermal_conductivity_W_per_m_K": 2.1}, "measured": ["Measured on Zn(BO2)2 (phase not stated): density 4.2 g/cm³ (single crystal)."], "ground_state": {"method": "r²SCAN", "program": "dft", "energy_above_hull_meV_per_atom": 62, "magnetic_order": "none"}, "notes_on_the_results": {"notes": ["The crystal is so anisotropic that its polycrystal's moduli are only a rough guide."]}, "run_times": {"this_property": ["r²SCAN relaxation in a fixed cell for the elastic constants, 9 runs (14 atoms, 175 k-points): from 4 s (1 step) to 14 s (6 steps) on 16 vCPUs (AMD EPYC), summing to 85 s."]}}